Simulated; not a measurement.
{"formula": "Cs2RuBr2F4", "space_group": "Fmmm", "property": "band gap", "method": {"name": "HSE06, without phonons or spin–orbit coupling", "program": "dft", "known_error": "In our one test on a magnet of a 4d or 5d metal HSE06's gap was about 2 eV wider than the measured one, and in 44 magnetic insulators of 3d metals it missed by 0.7 eV on average."}, "notes": ["Whether the gap is direct is judged in the zone of the magnetic cell, which is twice as large as the crystal's primitive cell and folds its bands.", "The remaining notes are on the crystal's structure and ground state.", "r²SCAN+rVV10 can choose the wrong magnetic order, or give one to a crystal that really has none."], "caution": "The crystal's structure or ground state is in some doubt; see the notes after the results.", "structure": {"cell": {"a": 8.392, "b": 9.699, "c": 10.412}, "sites": [["Cs", "8f", 0.25, 0.25, 0.25], ["Ru", "4a", 0, 0, 0], ["Br", "8g", 0.2962, 0, 0], ["F", "8h", 0, 0.1954, 0], ["F", "8i", 0, 0, 0.1886]], "relaxed_in": "r²SCAN+rVV10", "starting_structure": "a calculated one from the Alexandria database"}, "values": {"band_gap_eV": 2.07, "gap_type": "indirect", "least_direct_gap_eV": 2.14}, "ground_state": {"method": "r²SCAN+rVV10", "program": "dft", "energy_above_hull_meV_per_atom": 30, "band_gap_eV": 0.55, "magnetic_order": "antiferromagnetic"}, "notes_on_the_results": {"notes": ["The remaining notes are on the crystal's structure and ground state.", "The crystal's relaxation began in space group I4/mmm with 9 atoms in the primitive cell, and didn't keep that symmetry.", "The ground state leaves out spin–orbit coupling, which is strong on Ru, and can change or remove the moments, and with them the order and any gap."]}, "run_times": {"this_property": ["HSE06 single point with band energies (18 atoms, 3×3×3 k-mesh, bands at 6 k-points, spin-polarised): 56 s on 16 vCPUs (Intel Xeon)."]}}